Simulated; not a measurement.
{"formula": "Rh5Ir6Cu", "space_group": "Immm", "property": "Bader charges", "method": {"name": "r²SCAN, with Bader's analysis of the density", "program": "our DFT code", "known_error": "In our tests on over 100 crystals, our DFT code's and VASP's mean charges of an element differed by 0.01 e in the median, and by about 0.3 e at most, in perchlorates, where our DFT code's match a calculation with all the electrons."}, "notes": ["A Bader charge is not an oxidation state: in a salt it's usually smaller, and in an alloy it also counts how the atoms share the space.", "Our own script averages the atoms' charges, and gives any maximum of the density on a bond between two like atoms of a non-metal or metalloid to those atoms.", "Electrons between the atoms, as in an electride, count as an atom's unless the density has a maximum there.", "The values leave out spin–orbit coupling."], "values": {"mean_charges_e": {"Rh": 0.11, "Ir": -0.15, "Cu": 0.36}, "mean_basin_volumes_Å3": {"Rh": 13.0, "Ir": 15.2, "Cu": 9.9}}, "structure": {"cell": {"a": 3.809, "b": 7.617, "c": 11.436}, "sites": [["Rh", "2a", 0, 0, 0], ["Rh", "4i", 0, 0, 0.3323], ["Rh", "4j", 0.5, 0, 0.1684], ["Ir", "4h", 0, 0.2513, 0.5], ["Ir", "8l", 0, 0.2504, 0.1662], ["Cu", "2d", 0.5, 0, 0.5]], "relaxed_in": "r²SCAN", "starting_structure": "a calculated one from the Alexandria database"}, "ground_state": {"method": "r²SCAN", "program": "our DFT code", "energy_above_hull_meV_per_atom": 56, "magnetic_order": "none"}, "run_times": {"this_property": ["Our DFT code, r²SCAN single point with Bader charges (12 atoms, 540 k-points): 90 s on 4 vCPUs (Intel Xeon)."]}}